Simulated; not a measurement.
{"series": "Defects on Al's site in AlSb, at a charge of −2, as scatterers of heat", "what_changes": "the guest", "about": "These values are gathered from the members' own records, and the series may have further members that aren't given here. A pair of members is compared in the methods that have both. The methods disagree on it if two put it in opposite orders, each by more than any stated margin, and it's otherwise too close to tell if one is within that margin. Signs are counted likewise. A percentage is null where the mean size is within the margin. Agreement between methods doesn't show that they're right.", "quantities": [{"quantity": "the thermal resistivity that 1e20 defects per cm³ add at 300 K, in m K/kW", "methods_and_checks": ["Each value is from VASP's force constants in that method, our T-matrix for one defect, and phono3py's Boltzmann equation, with our own sum over the three lowest branches. HSE06 and PBEsol take part of their force constants from r²SCAN, so the three aren't independent. Scattering by free carriers is left out, and for dopants that give them the measured added resistivity is typically four times r²SCAN's. For other impurities r²SCAN's is typically off by a factor of 1.6, either way. Both missed our pass mark of 1.5. Defects nearly always lower the conductivity, so the tally of signs says little here."]}, {"quantity": "the fall in the conductivity, as a mean over directions, at 300 K with 1e20 defects per cm³, in per cent", "methods_and_checks": ["Each value is from VASP's force constants in that method, our T-matrix for one defect, and phono3py's Boltzmann equation, with our own sum over the three lowest branches. HSE06 and PBEsol take part of their force constants from r²SCAN, so the three aren't independent. Scattering by free carriers is left out, and for dopants that give them the measured added resistivity is typically four times r²SCAN's. For other impurities r²SCAN's is typically off by a factor of 1.6, either way. Both missed our pass mark of 1.5. Defects nearly always lower the conductivity, so the tally of signs says little here."]}, {"quantity": "the guest's mean stiffness against being moved alone, as a change in per cent from that of the atom that it replaces", "methods_and_checks": ["Each value is from VASP's force constants in that method, our T-matrix for one defect, and phono3py's Boltzmann equation, with our own sum over the three lowest branches. HSE06 and PBEsol take part of their force constants from r²SCAN, so the three aren't independent. Scattering by free carriers is left out, and for dopants that give them the measured added resistivity is typically four times r²SCAN's. For other impurities r²SCAN's is typically off by a factor of 1.6, either way. Both missed our pass mark of 1.5."]}]}